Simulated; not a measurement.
{"material": "Ir on 6H-SiC(0001)", "family": "contacts to silicon carbide", "design": {"semiconductor": "6H-SiC", "face": "(0001)", "contact": "Ir"}, "name": "Ir on 6H-SiC(0001)", "semiconductor": "6H-SiC", "semiconductor_face": "(0001)", "contact": "Ir", "contact_structure": "fcc", "contact_space_group": "Fm-3m", "spin": "none, so any magnetic order is left out", "terminating_element": null, "segregated_element": null, "method": "Periodic cells of alternating semiconductor and contact, each with two interfaces and its own orientation of the contact, which takes the strain. The learned potential PET-MAD chose each cell's endings and arrangement. Our DFT code then relaxed all but the semiconductor's middle in r²SCAN (PAW, 480 eV). A barrier joins r²SCAN's Fermi level to the bulk's HSE06 band edges through the electrostatic potential in that middle, with spin–orbit coupling in the valence edge. It is the named face's, and the interface energy is the mean of that face's and the opposite one's. The interface energy is against the bulk semiconductor and the strained contact, whose strain energy is the learned potential's, at the chemical potentials given, which are in the middle of any range that is left free, and against the pure element for any added atoms. That with no reservoir has each cell at the potentials that favour it least, of those that the two crystals allow. A relaxation has settled once its forces are under 0.12 eV/Å and the next step promises under 0.03 eV, or once they are under 0.35 eV/Å and two steps have gained under 0.03 eV.", "check_against_measurements": {"summary": "This method failed its comparison with measurements on such contacts. Against 8 published barriers of cleanly laid or reacted contacts on bare 6H-SiC, it was 0.39 eV off (root mean square), and 0.18 eV too high on average. Seven more, on oxygen-covered 3C-SiC, were 0.71 eV too low. Over all 15, the difference between two contacts was 0.51 eV off, which is worse than the 0.41 eV of predicting none, and had the right sign in only 12 of 23 pairs that differ by 0.2 eV or more. Most compounds, and interface energies, are unchecked. The calculated gaps are 0.11 to 0.14 eV under the measured ones in Hara's thesis (Kyoto University). So these values are this method's, and aren't known to be a real contact's.", "properties": {}}, "notes": ["on this polar face the barrier is rough, as the potential's slope in the semiconductor's middle is followed in a straight line to the face", "every interface is clean and at 0 K; the search lets the outer 3 to 4 Å of each crystal mix, which for a reactive metal can take up most or all of the contact, as that may be only 11 Å thick", "the search is short and can miss the lowest arrangement, and the barriers have no image lowering or band bending", "the k-mesh is shifted to leave out the zone's centre, so states at a band's very edge aren't sampled; a negative barrier means that the Fermi level lies in the band, and its size is rough", "VASP supplied the band edges' small steps from the k-mesh to the true extrema, and the spin–orbit shift", "the search could add or remove outer atoms, so the element that meets the contact needn't be the one that usually ends this face"], "caution": "Some of these results are doubtful; see the notes after them.", "electron_barrier_eV": 1.94, "hole_barrier_eV": 0.97, "hse06_band_gap_eV": 2.91, "interface_energy_J_per_m2": -0.06, "interface_energy_with_no_reservoir_J_per_m2": 0.63, "values_are": "means over the cells", "cells_without_a_result": 0, "barrier_standard_error_eV": 0.27, "barrier_standard_error_is": "from the 0.27 eV by which such a contact's cells usually scatter", "chemical_potentials_against_the_elements_eV": {"Si": -0.36, "C": -0.36, "Ir": 0.0}, "cells": [{"contact_face": "(111)", "contact_strains_percent": [-2.0, -2.0], "area_angstrom2": 24.6, "formula": "C24Ir21Si30", "electron_barrier_eV": 1.94, "hole_barrier_eV": 0.97, "interface_energy_J_per_m2": -0.06, "rough_electron_barrier_at_the_opposite_face_eV": 0.77, "k_mesh": [6, 6, 1], "largest_force_eV_per_angstrom": 0.106, "relaxation_settled": true, "thickest_mixed_layer_angstrom": 2.5, "contact_atoms": 21, "contact_atoms_over_3.6_angstrom_from_the_semiconductors": 5, "structure_from_the_learned_potential": {"lattice_angstrom": [[0.0, 5.329, 0.0], [-4.615, -2.664, 0.0], [-2.185, 0.549, 35.696]], "species": ["Ir", "Ir", "Ir", "Ir", "Si", "Ir", "Ir", "Ir", "Si", "Si", "Si", "C", "C", "C", "Si", "Si", "Si", "C", "C", "C", "Si", "Si", "Si", "C", "C", "C", "Si", "Si", "Si", "C", "C", "C", "Si", "Si", "Si", "C", "C", "C", "Si", "Si", "Si", "C", "C", "C", "Si", "Si", "Si", "C", "C", "C", "Si", "Si", "Si", "C", "C", "C", "Si", "Si", "Si", "Ir", "Ir", "Si", "Ir", "Ir", "Ir", "Ir", "Si", "Ir", "Ir", "Ir", "Ir", "Ir", "Ir", "Ir", "Ir"], "cartesian_positions_angstrom": [[-2.297, 2.177, -13.92], [-2.316, -0.42, -13.936], [-0.044, 0.868, -13.94], [-0.016, 3.542, -13.678], [-3.078, -1.774, -12.125], [-1.158, 2.458, -11.301], [-0.37, 5.108, -11.301], [-3.085, 0.435, -11.305], [-1.83, -1.046, -9.727], [-4.331, -1.062, -9.726], [-3.069, 2.108, -9.725], [-4.609, -0.892, -7.87], [-1.546, -0.892, -7.869], [-3.077, 1.782, -7.869], [-3.078, 0.005, -7.231], [-1.534, 2.661, -7.232], [-0.006, -0.004, -7.232], [-3.078, 0.003, -5.346], [-0.004, -0.002, -5.347], [-1.537, 2.662, -5.347], [-0.0, 1.776, -4.712], [-1.54, 4.44, -4.712], [-3.078, 1.777, -4.712], [0.0, 1.776, -2.831], [-1.538, 4.441, -2.831], [-3.077, 1.776, -2.831], [-1.538, 0.888, -2.204], [-3.077, -1.776, -2.204], [0.0, 3.553, -2.204], [-1.538, 0.888, -0.317], [-3.077, -1.776, -0.317], [0.0, 3.553, -0.317], [-3.077, 0.0, 0.314], [0.0, 0.0, 0.314], [-1.538, 2.664, 0.314], [-3.077, 0.0, 2.206], [0.0, 0.0, 2.206], [-1.538, 2.664, 2.206], [-1.538, 0.888, 2.831], [-3.077, -1.776, 2.831], [0.0, 3.553, 2.831], [-1.537, 0.887, 4.716], [-3.079, -1.774, 4.715], [0.002, 3.554, 4.716], [-0.004, 1.78, 5.354], [-1.538, 4.436, 5.348], [-3.072, 1.78, 5.35], [-1.538, 4.433, 7.226], [-3.069, 1.784, 7.23], [-0.008, 1.783, 7.238], [-3.07, 0.003, 7.856], [-0.004, 5.326, 7.857], [-1.541, 2.671, 7.909], [-3.062, 0.002, 9.715], [-0.01, 5.32, 9.718], [-1.542, 2.67, 9.836], [-4.568, -0.912, 10.382], [-3.118, 1.755, 10.426], [-1.542, -0.841, 10.471], [-4.047, -1.188, 12.67], [-3.507, 1.486, 12.795], [-1.464, 2.571, 12.9], [-1.467, -0.402, 12.901], [-0.154, 2.884, 14.921], [-4.339, -2.464, 15.032], [-2.219, 1.189, 15.113], [-2.275, -1.219, 15.174], [-2.948, 2.748, 17.303], [-0.648, 4.086, 17.281], [-2.954, 0.073, 17.387], [-0.64, 1.422, 17.29], [-3.736, 1.427, 19.486], [-1.421, 2.763, 19.558], [-3.717, -1.248, 19.595], [-1.421, 0.085, 19.579]]}, "structure_relaxed_in_r2scan": {"lattice_angstrom": [[0.0, 5.329, 0.0], [-4.615, -2.664, 0.0], [-2.192, 0.553, 35.674]], "species": ["Ir", "Ir", "Ir", "Ir", "Si", "Ir", "Ir", "Ir", "Si", "Si", "Si", "C", "C", "C", "Si", "Si", "Si", "C", "C", "C", "Si", "Si", "Si", "C", "C", "C", "Si", "Si", "Si", "C", "C", "C", "Si", "Si", "Si", "C", "C", "C", "Si", "Si", "Si", "C", "C", "C", "Si", "Si", "Si", "C", "C", "C", "Si", "Si", "Si", "C", "C", "C", "Si", "Si", "Si", "Ir", "Ir", "Si", "Ir", "Ir", "Ir", "Ir", "Si", "Ir", "Ir", "Ir", "Ir", "Ir", "Ir", "Ir", "Ir"], "cartesian_positions_angstrom": [[-2.28, 2.16, -13.897], [-2.304, -0.439, -13.924], [-0.022, 0.833, -13.938], [-0.006, 3.512, -13.794], [-3.086, -1.771, -12.129], [-1.16, 2.457, -11.293], [-0.386, 5.119, -11.294], [-3.079, 0.452, -11.312], [-1.854, -1.053, -9.723], [-4.315, -1.068, -9.724], [-3.071, 2.135, -9.726], [-4.611, -0.888, -7.868], [-1.548, -0.888, -7.868], [-3.079, 1.786, -7.87], [-3.079, 0.007, -7.234], [-1.538, 2.666, -7.235], [-0.005, 0.001, -7.235], [-3.078, 0.005, -5.345], [-0.004, -0.0, -5.346], [-1.536, 2.664, -5.346], [-0.0, 1.777, -4.714], [-1.54, 4.441, -4.714], [-3.077, 1.778, -4.714], [0.0, 1.776, -2.831], [-1.538, 4.441, -2.831], [-3.077, 1.776, -2.831], [-1.538, 0.888, -2.204], [-3.077, -1.776, -2.204], [0.0, 3.553, -2.204], [-1.538, 0.888, -0.317], [-3.077, -1.776, -0.317], [0.0, 3.553, -0.317], [-3.077, 0.0, 0.314], [0.0, 0.0, 0.314], [-1.538, 2.664, 0.314], [-3.077, 0.0, 2.206], [0.0, 0.0, 2.206], [-1.538, 2.664, 2.206], [-1.538, 0.888, 2.831], [-3.077, -1.776, 2.831], [0.0, 3.553, 2.831], [-1.539, 0.888, 4.714], [-3.08, -1.774, 4.713], [0.001, 3.554, 4.713], [-0.005, 1.78, 5.349], [-1.539, 4.437, 5.344], [-3.074, 1.78, 5.347], [-1.541, 4.434, 7.224], [-3.074, 1.783, 7.231], [-0.008, 1.783, 7.235], [-3.072, 0.003, 7.849], [-0.008, 5.327, 7.851], [-1.543, 2.671, 7.899], [-3.064, 0.007, 9.721], [-0.01, 5.324, 9.726], [-1.541, 2.671, 9.841], [-4.573, -0.906, 10.374], [-3.118, 1.757, 10.417], [-1.542, -0.841, 10.454], [-4.043, -1.194, 12.658], [-3.521, 1.498, 12.785], [-1.455, 2.574, 12.888], [-1.484, -0.392, 12.891], [-0.12, 2.864, 14.925], [-4.333, -2.481, 15.039], [-2.204, 1.178, 15.101], [-2.26, -1.246, 15.18], [-2.954, 2.739, 17.314], [-0.65, 4.069, 17.252], [-2.96, 0.067, 17.369], [-0.65, 1.414, 17.29], [-3.738, 1.421, 19.476], [-1.419, 2.757, 19.545], [-3.725, -1.254, 19.58], [-1.418, 0.082, 19.557]]}}], "notes_on_the_results": {"notes": ["in its cell the two crystals have mixed, so the interface isn't abrupt: the barrier there is that of the mixed layer found, and not of the contact's own crystal and face, and the interface energy includes the heat of that reaction, as far as this thin cell and short search let it go", "the search could add or remove atoms at the chemical potentials given, as if from a reservoir, and the interface energy includes what that gained; had the two crystals been their only source, with pure elements left over, the same cells would give 0.63 J/m², or less if those elements reacted in turn"]}, "run_times": ["structure search with the learned potential PET-MAD, 8 runs (75 to 189 atoms): 521 to 1,229 s each on 16 vCPUs (AMD EPYC).", "r²SCAN relaxation in our DFT code (75 atoms): 79 s on 16 vCPUs (Intel Xeon).", "r²SCAN single point in our DFT code (75 atoms): 147 s on 16 vCPUs (AMD EPYC)."]}